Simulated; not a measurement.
{"material": "amorphous SiO₂/largely crystalline HfO₂ with an oxide layer of 50% Dy and 50% Pr", "family": "dipole layers between amorphous silica and largely crystalline hafnia", "design": {"dopant": "Pr", "codopant": "Dy", "share": 50}, "added_cations_1e14_per_cm2": {"Dy": 3.63, "Pr": 3.63}, "method": "Learned potentials made this structure. NEP89 quenched the two films, and PET-MAD relaxed them, and then, with every mass set to 25 u, melted the middle of the stack at 5000 K, held it at 3200 K for 4.5 ps, cooled it to 1400 K in 9 ps and then to 100 K, and relaxed it. r²SCAN in our DFT code at 500 eV (PAW, Γ point, dipole correction) then relaxed it for up to 12 steps, towards 0.12 eV/Å. Atoms tagged 0 stayed where the potentials put them, and those tagged 2 moved as one body. The undoped stacks' and crystalline oxides' values were calculated beforehand in our DFT code, with the same PAW files. A threshold shift is the vacuum step of a blank, which is the same stack with a layer of HfO₂, less this stack's. The learned potential is poor for open 4f shells, so it melted Y in place of Dy, and only the DFT relaxation tells the two apart. There Dy is trivalent, with its 4f electrons held in the core, so their levels are left out of the gap. The learned potential is poor for open 4f shells, so it melted La in place of Pr, and only the DFT relaxation tells the two apart. There Pr is trivalent, with its 4f electrons held in the core, so their levels are left out of the gap.", "check_against_measurements": "This method missed its check: for six elements, differences between mean shifts were 0.32 V off, where 0.25 was allowed and predicting no change gives 0.44. That supports a large change's direction, and not its size. The other quantities are unchecked. Measured with Dy alone, in other stacks: about −0.25 V from a 1 nm cap, of which an unknown share reached the interface (Van Elshocht et al., Journal of Vacuum Science and Technology B 27, 209, 2009). No measured shift was compared for Pr.", "limits": "There is no silicon channel, gate metal or fixed charge, and the layer was put at the interface by hand. The potentials have no explicit long-range electrostatics. PET-MAD's energies favour large dipoles more than r²SCAN's do, so it probably exaggerates differences between layers. The slab's free faces can set its gap. The melt's height is fixed by an assumed volume for each oxide, which the added thickness mostly repeats.", "note": "This is one small glass. Its step scatters from glass to glass by 0.6 to 1.2 V, depending on the layer, so only the mean of many is a prediction. A state's shares are as our DFT code divides it among the atoms, and another division would give other shares.", "caution": "Some of these results are doubtful; see the notes after them.", "zero_of_the_shifts": "The blank only adds HfO₂ to HfO₂, which should shift nothing, yet its vacuum step lies 0.26 ± 0.05 V from that of the stack with no layer, for an unknown cause. So the zero of these shifts is unsure by about that much, and those from the blank were mostly more negative than the measured ones.", "threshold_shift_of_all_cells_V": {"mean": -0.549, "standard_error": 0.068, "cells": 128, "mean_from_the_stack_with_no_layer": -0.284}, "r2SCAN": {"vacuum_step_hafnia_less_silica_eV": -0.645, "slab_gap_eV": 4.04, "highest_filled_state_shares": {"Si": 0.02, "O": 0.95, "Hf": 0.01, "Pr": 0.01, "Dy": 0.01}, "lowest_empty_state_shares": {"Si": 0.0, "O": 0.39, "Hf": 0.61, "Pr": 0.0, "Dy": 0.0}, "threshold_shift_V": -1.139, "largest_force_left_eV_per_angstrom": 0.402, "dopants": {"Dy": {"effective_coordination_number": 5.57, "oxygen_bond_angstrom": 2.288, "share_of_its_oxygens_on_Si": 0.62, "share_of_its_oxygens_on_Hf": 0.31}, "Pr": {"effective_coordination_number": 5.75, "oxygen_bond_angstrom": 2.434, "share_of_its_oxygens_on_Si": 0.4, "share_of_its_oxygens_on_Hf": 0.6}}, "Si_O_Si_bridges": 42, "oxygens_on_one_Si": 12, "O_O_bonds": 0}, "structure_from_the_learned_potentials": {"cell_angstrom": [10.5, 10.5, 29.0], "elements": "Si Si Si O O Si O Si O O O O O Si O Si O Si O O O Si O O Si O O O O O Si Si Si O Si Si O Si O O O O Si O Si O O O O O Si Si O O O Si Si O O O Si O O Si O O O O O O O O O O Hf O Hf Hf Hf O O Hf O O O O O O Hf Hf O Hf Hf O O Hf Hf O O Hf Hf Hf O O O Hf O Hf O Hf Hf O O O O O Hf O O Hf O O O O O O O O O O Hf O O O O O Hf O O Hf O O O Hf Pr O O Pr O Dy Dy Dy O O O O Pr Pr O O O Dy O O", "tags": "01111111100001010101110111110010001100111110011111000000000100001001011121112222112112211221212212122121211122121112112211112121121122212122222111111111111111111111", "positions_angstrom": [[6.223, 4.49, 6.374], [5.34, 4.186, 9.14], [9.143, 2.087, 10.696], [3.494, 2.562, 12.118], [8.816, 8.455, 12.686], [2.618, 5.414, 9.431], [1.211, 4.647, 9.243], [0.899, 9.931, 15.349], [10.453, 7.611, 10.582], [4.187, 0.811, 5.723], [7.568, 8.087, 5.825], [6.368, 3.982, 7.901], [7.666, 4.291, 5.626], [0.446, 5.769, 13.732], [9.73, 7.758, 7.306], [4.731, 2.015, 11.276], [4.166, 2.169, 7.917], [8.622, 9.465, 13.955], [9.373, 4.705, 7.56], [5.884, 1.333, 12.15], [2.725, 10.473, 12.999], [4.824, 6.008, 11.28], [4.89, 8.663, 6.178], [10.123, 9.978, 14.349], [9.218, 7.296, 11.62], [3.87, 4.748, 8.601], [7.882, 7.152, 10.632], [6.666, 9.503, 10.316], [3.679, 10.112, 8.017], [10.27, 10.38, 7.033], [7.371, 10.473, 9.227], [9.988, 9.17, 8.047], [6.169, 7.696, 6.634], [6.127, 0.39, 8.198], [6.575, 7.916, 9.945], [7.249, 1.707, 12.983], [9.416, 6.224, 5.276], [9.2, 7.764, 5.771], [9.518, 3.411, 9.821], [6.707, 2.605, 14.195], [7.83, 8.904, 15.253], [3.28, 5.502, 10.931], [1.36, 8.082, 9.89], [8.571, 9.499, 8.724], [10.389, 3.931, 8.573], [5.175, 7.532, 10.769], [8.014, 1.307, 9.806], [5.851, 5.241, 10.269], [2.242, 6.952, 9.127], [10.453, 1.223, 10.987], [9.216, 4.729, 5.93], [3.746, 9.859, 6.396], [6.428, 7.874, 8.257], [5.076, 3.48, 5.768], [2.205, 9.547, 5.856], [0.645, 10.102, 5.7], [0.906, 2.618, 6.031], [0.977, 9.071, 8.667], [0.717, 1.18, 5.228], [5.384, 2.867, 10.075], [3.995, 2.358, 6.297], [5.842, 6.102, 6.335], [2.51, 2.918, 5.905], [4.596, 0.791, 8.679], [4.11, 0.806, 10.249], [0.59, 2.769, 7.651], [10.373, 3.712, 5.354], [2.192, 8.934, 10.962], [10.183, 8.895, 5.005], [9.81, 6.058, 12.532], [7.848, 0.286, 13.429], [4.806, 8.911, 14.036], [9.764, 4.703, 22.173], [2.748, 0.659, 18.409], [8.152, 4.745, 18.446], [2.665, 8.636, 18.149], [1.015, 0.568, 22.466], [6.264, 8.477, 23.563], [2.76, 3.23, 23.565], [6.264, 9.951, 22.173], [3.372, 3.599, 18.904], [9.78, 2.1, 19.799], [6.263, 1.978, 21.98], [0.987, 0.735, 20.363], [6.361, 8.626, 18.261], [4.512, 1.934, 23.938], [1.014, 1.939, 23.938], [4.575, 1.076, 20.286], [6.454, 2.058, 19.782], [9.764, 3.232, 23.565], [2.765, 9.953, 22.179], [9.906, 7.319, 19.889], [6.261, 3.229, 23.565], [8.228, 1.738, 16.338], [1.014, 7.187, 23.939], [9.767, 8.481, 23.567], [4.543, 10.005, 18.479], [2.764, 1.981, 21.98], [1.013, 3.219, 20.053], [4.513, 0.567, 22.465], [4.511, 5.815, 22.458], [6.756, 3.028, 16.181], [6.267, 7.227, 21.976], [4.441, 6.069, 20.351], [8.009, 1.934, 23.936], [0.997, 9.912, 18.672], [2.078, 8.872, 14.925], [2.713, 2.014, 19.883], [8.015, 7.184, 23.932], [1.013, 5.82, 22.462], [5.996, 7.2, 19.665], [1.01, 4.381, 23.991], [1.081, 5.999, 20.354], [8.098, 3.403, 19.999], [6.314, 3.515, 18.24], [4.512, 4.375, 23.986], [1.083, 4.66, 18.662], [9.469, 8.952, 18.961], [9.77, 1.983, 21.981], [2.764, 8.479, 23.565], [4.487, 8.614, 19.999], [3.644, 6.086, 15.765], [1.482, 0.937, 15.506], [8.036, 0.86, 20.234], [8.012, 4.376, 23.987], [7.922, 6.313, 20.01], [9.766, 9.953, 22.178], [0.402, 9.251, 16.755], [5.677, 6.066, 17.96], [6.263, 4.7, 22.173], [2.804, 7.373, 19.838], [10.162, 0.962, 18.182], [4.515, 7.182, 23.932], [2.762, 7.23, 21.978], [9.774, 7.233, 21.979], [7.916, 4.573, 16.429], [8.012, 5.815, 22.46], [4.665, 9.741, 16.514], [2.76, 4.703, 22.176], [8.013, 0.565, 22.465], [4.516, 9.624, 23.99], [8.012, 9.625, 23.991], [1.016, 9.629, 23.995], [4.157, 4.786, 17.452], [5.701, 7.802, 15.751], [2.584, 6.078, 18.233], [4.807, 5.89, 12.878], [10.47, 2.834, 15.902], [0.072, 6.426, 15.149], [3.271, 4.71, 14.02], [1.696, 7.181, 16.371], [3.086, 8.291, 12.939], [8.341, 2.494, 12.066], [9.802, 3.55, 18.187], [4.663, 3.556, 15.906], [1.939, 6.408, 13.334], [3.939, 0.49, 14.764], [8.162, 10.166, 17.469], [1.109, 8.501, 20.149], [0.894, 4.194, 13.95], [6.11, 0.855, 18.208], [1.986, 0.692, 11.239], [9.985, 6.042, 18.317], [1.639, 4.114, 16.816]]}, "structure_after_r2SCAN": {"cell_angstrom": [10.5, 10.5, 29.0], "elements": "Si Si Si O O Si O Si O O O O O Si O Si O Si O O O Si O O Si O O O O O Si Si Si O Si Si O Si O O O O Si O Si O O O O O Si Si O O O Si Si O O O Si O O Si O O O O O O O O O O Hf O Hf Hf Hf O O Hf O O O O O O Hf Hf O Hf Hf O O Hf Hf O O Hf Hf Hf O O O Hf O Hf O Hf Hf O O O O O Hf O O Hf O O O O O O O O O O Hf O O O O O Hf O O Hf O O O Hf Pr O O Pr O Dy Dy Dy O O O O Pr Pr O O O Dy O O", "tags": "01111111100001010101110111110010001100111110011111000000000100001001011121112222112112211221212212122121211122121112112211112121121122212122222111111111111111111111", "positions_angstrom": [[6.223, 4.49, 6.374], [5.333, 4.134, 9.111], [9.146, 2.087, 10.675], [3.926, 2.757, 12.43], [9.197, 8.437, 12.325], [2.634, 5.359, 9.285], [1.22, 4.601, 9.238], [1.264, 10.049, 14.858], [10.334, 7.287, 10.073], [4.187, 0.811, 5.723], [7.568, 8.087, 5.825], [6.368, 3.982, 7.901], [7.666, 4.291, 5.626], [0.549, 5.714, 13.468], [9.73, 7.758, 7.306], [4.75, 2.015, 11.283], [4.166, 2.169, 7.917], [8.992, 9.46, 13.57], [9.373, 4.705, 7.56], [5.935, 1.125, 11.916], [2.909, 10.408, 12.438], [4.81, 5.998, 11.164], [4.89, 8.663, 6.178], [10.481, 10.075, 13.852], [9.288, 7.155, 11.346], [3.877, 4.652, 8.513], [7.816, 7.081, 10.584], [6.668, 9.489, 10.302], [3.679, 10.112, 8.017], [10.27, 10.38, 7.033], [7.372, 10.476, 9.232], [9.988, 9.17, 8.047], [6.169, 7.696, 6.634], [6.127, 0.39, 8.198], [6.559, 7.913, 9.92], [7.267, 1.509, 12.816], [9.416, 6.224, 5.276], [9.2, 7.764, 5.771], [9.512, 3.42, 9.812], [6.522, 2.093, 14.11], [8.279, 8.934, 14.921], [3.25, 5.584, 10.777], [1.311, 7.804, 9.649], [8.571, 9.499, 8.724], [10.389, 3.931, 8.573], [5.124, 7.538, 10.662], [8.019, 1.32, 9.763], [5.836, 5.231, 10.184], [2.239, 6.836, 8.742], [10.443, 1.186, 10.899], [9.216, 4.729, 5.93], [3.746, 9.859, 6.396], [6.428, 7.874, 8.257], [5.076, 3.48, 5.768], [2.205, 9.547, 5.856], [0.645, 10.102, 5.7], [0.906, 2.618, 6.031], [0.977, 9.071, 8.667], [0.717, 1.18, 5.228], [5.4, 2.836, 10.052], [3.995, 2.358, 6.297], [5.842, 6.102, 6.335], [2.51, 2.918, 5.905], [4.596, 0.791, 8.679], [3.978, 0.916, 10.206], [0.59, 2.769, 7.651], [10.373, 3.712, 5.354], [2.066, 8.472, 10.876], [10.183, 8.895, 5.005], [9.961, 5.96, 12.218], [8.067, 0.147, 12.987], [5.141, 9.068, 13.539], [10.22, 4.985, 21.568], [3.152, 1.037, 17.797], [8.617, 5.071, 17.81], [3.218, 9.053, 17.662], [1.471, 0.85, 21.862], [6.72, 8.758, 22.958], [3.216, 3.512, 22.961], [6.72, 10.232, 21.569], [3.604, 3.972, 18.314], [10.217, 2.384, 19.187], [6.719, 2.26, 21.376], [1.436, 1.014, 19.765], [6.792, 9.088, 17.814], [4.968, 2.215, 23.334], [1.47, 2.22, 23.334], [5.033, 1.365, 19.642], [6.89, 2.411, 19.237], [10.22, 3.514, 22.961], [3.221, 10.235, 21.575], [10.358, 7.592, 19.294], [6.717, 3.51, 22.96], [8.664, 1.856, 15.666], [1.47, 7.468, 23.334], [10.223, 8.763, 22.963], [4.924, 10.32, 17.942], [3.22, 2.262, 21.375], [1.422, 3.492, 19.5], [4.97, 0.848, 21.86], [4.967, 6.097, 21.854], [6.945, 2.892, 15.972], [6.723, 7.508, 21.372], [4.939, 6.343, 19.695], [8.466, 2.215, 23.332], [1.452, 10.193, 18.093], [2.416, 8.948, 14.519], [3.12, 2.325, 19.294], [8.471, 7.465, 23.327], [1.469, 6.102, 21.858], [6.499, 7.57, 19.142], [1.466, 4.662, 23.387], [1.521, 6.258, 19.758], [8.552, 3.703, 19.335], [6.494, 3.956, 17.912], [4.968, 4.656, 23.382], [1.602, 4.922, 18.079], [9.904, 9.282, 18.503], [10.226, 2.264, 21.377], [3.22, 8.761, 22.961], [4.944, 8.924, 19.501], [4.193, 6.383, 15.412], [1.855, 1.05, 14.984], [8.465, 1.166, 19.628], [8.468, 4.658, 23.383], [8.4, 6.62, 19.474], [10.222, 10.235, 21.574], [0.729, 9.415, 16.275], [6.34, 6.5, 17.386], [6.719, 4.982, 21.569], [3.272, 7.697, 19.259], [10.615, 1.257, 17.568], [4.971, 7.463, 23.327], [3.218, 7.512, 21.374], [10.23, 7.514, 21.375], [8.158, 4.492, 15.986], [8.468, 6.097, 21.856], [5.144, 10.13, 16.003], [3.217, 4.984, 21.572], [8.47, 0.847, 21.861], [4.972, 9.905, 23.386], [8.468, 9.907, 23.386], [1.472, 9.91, 23.391], [4.742, 5.183, 17.076], [6.022, 8.087, 15.363], [3.018, 6.434, 17.685], [4.829, 5.937, 12.738], [10.763, 2.888, 15.449], [0.025, 6.398, 14.817], [3.474, 4.639, 14.027], [1.878, 7.123, 15.748], [3.4, 8.196, 12.69], [8.288, 2.508, 12.019], [10.3, 3.852, 17.609], [5.022, 3.816, 15.592], [2.091, 6.414, 13.404], [4.262, 0.658, 14.138], [8.622, 10.366, 16.928], [1.566, 8.771, 19.55], [0.972, 4.144, 13.555], [6.619, 1.399, 17.472], [1.816, 0.176, 10.766], [10.438, 6.35, 17.692], [2.052, 4.626, 16.081]]}, "notes_on_the_results": {"known_limit": "Where our DFT code holds a lanthanide's 4f shell in the core, it uses pslibrary's PAW files with an added f projector. That projector was set by agreement with VASP, so a repeat in VASP isn't wholly independent. "}, "run_times": ["melt and quench of 2 cells with the learned potential PET-MAD, 64 runs (164 atoms): 3,172 to 6,674 s each on 4 vCPUs (AMD EPYC, Intel Xeon).", "r²SCAN relaxation in our DFT code, 128 runs (164 atoms): 151 to 1,107 s each on 16 vCPUs (AMD EPYC, Intel Xeon).", "HSE06 single point in our DFT code, 4 runs (164 atoms): 592 to 872 s each on 16 vCPUs (AMD EPYC, Intel Xeon)."]}